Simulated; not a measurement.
{"formula": "Fe6Rh5Ir", "space_group": "Immm", "property": "magnetocrystalline anisotropy and orbital moments", "method": {"name": "r²SCAN with spin–orbit coupling, in the projected form, by second variation, summed by tetrahedra, without the spins' canting", "program": "dft", "known_error": "On 20 ferromagnetic metals in our tests, given their measured structures and orders, it had the measured easy direction for 16 and the anisotropy constant within a factor of two for 10, but another order can reverse its sign. r²SCAN has no unique form for spins that can tilt. On 60 random magnets with small cells, in the DFT code but with smearing, older PAW data and coarser k-meshes, the spin–orbit part in its multicollinear form, which we trust less, differed from the projected form's by a median of 21%, and had the other sign for 6."}, "notes": ["These values belong to the calculated collinear order, which may well not be the real one, and another order would have others.", "The anisotropy field is 2K/M, the magnetic hardness is √(K/μ₀M²), and the bound on the energy product is for a coercivity as large as that field.", "With so heavy an element, second variation can be a third off a self-consistent result.", "The anisotropy is for 0 K, and includes the dipolar energy. We haven't tested the orbital moments against measurements.", "An element's sites are numbered as they come in the structure.", "The remaining notes are on the crystal's structure and ground state.", "r²SCAN puts the magnetic metals Cr, Fe and Co too low in energy beside many of their compounds, so one that has been made can seem unstable, most of all where that element is among its competing phases.", "The magnetic orders were compared without spin–orbit coupling, which is strong on Rh and Ir, and can change which is lowest.", "r²SCAN can give a metal moments that are too large, or that the real one lacks, and can choose the wrong order."], "caution": "The crystal's structure or ground state is in some doubt; see the notes after the results.", "values": {"anisotropy_constant_MJ_per_m3": 0.45, "anisotropy_energy_meV_per_magnetic_atom": 0.075, "easy_axis": "a", "hard_axis": "b", "direction_is_clear_of_the_k_point_error": true, "anisotropy_field_T": 0.59, "magnetic_hardness_parameter": 0.39, "bound_on_the_energy_product_kJ_per_m3": 617, "spin_magnetisation_T": 1.91, "orbital_moments_μB": {"spins along a": {"Fe1": 0.072, "Fe2": 0.08, "Rh1": 0.063, "Rh2": 0.066, "Rh3": 0.065, "Ir": 0.141}, "spins along c": {"Fe1": 0.088, "Fe2": 0.071, "Rh1": 0.063, "Rh2": 0.067, "Rh3": 0.065, "Ir": 0.141}}}, "structure": {"cell": {"a": 4.236, "b": 5.988, "c": 12.712}, "sites": [["Fe", "4g", 0, 0.2498, 0], ["Fe", "8l", 0, 0.2501, 0.3334], ["Rh", "2b", 0, 0.5, 0.5], ["Rh", "4i", 0, 0, 0.1671], ["Rh", "4j", 0.5, 0, 0.3326], ["Ir", "2c", 0.5, 0.5, 0]], "relaxed_in": "r²SCAN", "starting_structure": "a calculated one from the Alexandria database"}, "ground_state": {"method": "r²SCAN", "program": "dft", "energy_above_hull_meV_per_atom": 7, "magnetic_order": "ferromagnetic"}, "notes_on_the_results": {"notes": ["Spin–orbit coupling is added to the collinear state by second variation. In r²SCAN the spin moments within atomic spheres are Fe1 3.41, Fe2 3.43, Rh1 1.11, Rh2 1.12, Rh3 1.12, Ir 0.99 μB. The magnetic atoms are taken to be those of Fe1 and Fe2.", "The easiest direction is a. Spins along c cost 0.075 meV per magnetic atom more, and along b, the hardest, 0.181. The barrier between the first two is K = 0.45 MJ/m³, to within about 0.04 from the k-points and how they are summed.", "In meV per magnetic atom, the energy along c less that along a is made of +0.078 from spin–orbit coupling in second variation with smearing, −0.003 from removing the smearing and +0.000 from the dipolar fields between the atoms (without a sample's shape). Half the change in each element's spin–orbit energy is Fe +0.005, Rh −0.011, Ir +0.083. That splits what two elements cause together equally between them, and would add up to the first part if second order were exact.", "Orbital moments are means over a site's atoms, projected on orthogonalised (Löwdin) atomic orbitals, in second variation, and positive where parallel to the atom's spin.", "The dipolar part is summed over the spin density of the run without spin–orbit coupling. It leaves out each atom's field on itself, taking an atom to be all the points that lie nearest to it.", "In its projected form, r²SCAN sees the spin density only along the direction that is being tested, so a tilt of the spins away from that direction has no exchange field. Symmetry lets the spins cant when they lie along some of these directions. The projected form leaves out the energy of that canting, which can exceed the whole anisotropy, and reverse its sign.", "The finest k-mesh has 6,561 points. The directions' energies are summed on it by tetrahedra, which have no smearing but converge more slowly with the k-mesh. The density, the spin and orbital moments and the elements' shares have a Gaussian smearing of 0.1 eV. The PAW data and the cutoff, of 627 eV, are the defaults of the DFT code.", "The remaining notes are on the crystal's structure and ground state.", "The crystal's relaxation moved far from the starting structure."]}, "run_times": {"this_property": ["r²SCAN single point (12 atoms, 243 k-points, spin-polarised): 72 s on 8 vCPUs (Intel Xeon).", "NumPy and SciPy, dipolar sum over the spin density: 13 s on 8 vCPUs (Intel Xeon).", "r²SCAN single point with force-theorem magnetic anisotropy, continued from the converged state, 2 runs (12 atoms, 243 k-points, spin-polarised): 12 min (1,944-point k-mesh for the non-self-consistent bands) and 24 min (6,561-point k-mesh for the non-self-consistent bands) on 8 vCPUs (Intel Xeon).", "Together these used 5.0 vCPU-hours."]}}